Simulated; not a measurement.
{"formula": "Bi4Cu4S9", "space_group": "Pnma", "property": "doping limits", "method": {"name": "r²SCAN supercells of the charged native defects, at one k-point, corrected for their size, and set against HSE06's band edges", "program": "VASP 6.6.1, with our DFT code for the band edges and the permittivity, and pydefect 0.10.1 for the correction", "known_error": "Where two crystals' limits differed by 0.75 eV or more, the one with the lower value had reached the higher measured carrier density in 26 of 26 p-type pairs, mostly against three oxides, and 36 of 47 n-type ones, and in wide gaps the limits can be too hopeful by 0.7 eV or more."}, "notes": ["A limit is the Fermi level at which the first of these native defects costs nothing, and says nothing of whether a dopant dissolves or is shallow.", "The remaining notes are on the crystal's structure and ground state.", "The ground state's band edges weren't searched for again with spin–orbit coupling, so its gap with that may be too wide. The ground state's two gaps alone don't show whether spin–orbit coupling has inverted the bands.", "r²SCAN puts Cu's and Ag's filled d levels too high, so such a compound's gap is typically 0.6 to 1.1 eV too narrow, and can close.", "With spin–orbit coupling a gap in r²SCAN is usually too narrow, unless the bands are inverted, so it needn't be nearer the real one than the gap without."], "caution": "The crystal's structure or ground state is in some doubt; see the notes after the results.", "structure": {"cell": {"a": 31.896, "b": 3.924, "c": 11.616}, "sites": [["Bi", "4c", 0.0275, 0.25, 0.1302], ["Bi", "4c", 0.2205, 0.25, 0.8524], ["Bi", "4c", 0.3918, 0.25, 0.2644], ["Bi", "4c", 0.4097, 0.25, 0.896], ["Cu", "4c", 0.0153, 0.25, 0.5816], ["Cu", "4c", 0.1362, 0.25, 0.1122], ["Cu", "4c", 0.1947, 0.25, 0.5657], ["Cu", "4c", 0.3053, 0.25, 0.6575], ["S", "4c", 0.0203, 0.25, 0.3691], ["S", "4c", 0.0303, 0.25, 0.8842], ["S", "4c", 0.0857, 0.25, 0.6089], ["S", "4c", 0.1435, 0.25, 0.9195], ["S", "4c", 0.154, 0.25, 0.4027], ["S", "4c", 0.1899, 0.25, 0.2473], ["S", "4c", 0.2628, 0.25, 0.5068], ["S", "4c", 0.3165, 0.25, 0.1733], ["S", "4c", 0.4023, 0.25, 0.6683]], "relaxed_in": "r²SCAN", "starting_structure": "a measured one from the Crystallography Open Database"}, "values": {"host_band_gap_eV": 1.55, "p_type_limit_above_valence_band_eV": 0.08, "n_type_limit_below_conduction_band_eV": 0.67, "growth_for_these_limits": "the only one that competing phases leave", "are_only_lower_bounds": true}, "ground_state": {"method": "r²SCAN", "program": "our DFT code", "energy_above_hull_meV_per_atom": 17, "magnetic_order": "none"}, "notes_on_the_results": {"notes": ["The limits are from vacancies of Bi, Cu and S; the vacancy of a whole S₂ group; interstitial Bi, Cu and S; the antisites Bi on Cu, Bi on S, Cu on Bi, Cu on S, S on Bi and S on Cu. Of the sites of Bi, Cu and S, only three each were calculated. Net charges are in brackets, with any spin. The elements' usual charges are no guide here, so each is taken with its electrons paired at growing charges of both signs, up to one that is too great for it, and beyond 4 only as far as its ions' full charges lead. Unpaired electrons are tried where one of those states has a level for them. A listed state needn't be the defect's stable one anywhere in the gap, and at a high charge may include carriers that the host traps beside it. A defect that rebuilds its bonds in a way that wasn't calculated may cost less, which would make a limit too hopeful. No group was calculated as an interstitial. The supercell has 204 atoms, and its images lie 11.6 Å apart. There, at one mean-value k-point, away from Γ, VASP relaxed 297 defect structures with PBEsol, and then, with r²SCAN, each defect's best at each charge that it held. A relaxation stops, often at its first step in the second functional, once it is predicted to gain under 4 meV more in the first or 8 meV in the second, and that gain is counted. One that runs out of steps may have up to 50 meV left. The size correction (after Kumagai and Oba) uses a static permittivity of 22 to 103 by axis.", "Aligned by the mean electrostatic potential, HSE06's valence-band top lies 0.62 eV below r²SCAN's, and its conduction-band bottom 0.01 eV below r²SCAN's, whose gap is 0.94 eV with the supercell's settings. These values leave out spin–orbit coupling, which narrows the ground state's gap by 0.48 eV. The chemical potentials are bounded by the crystal's competing phases, calculated in our DFT code with r²SCAN at 0 K. Any lower form of its own formula is ignored. These energies put the crystal 17 meV per atom above its competing phases of other formulas, which is within the functional's error, so it is taken as level with them, which narrows the chemical potentials' range or fixes them.", "p-type limit: 0.08 eV, counted from the valence-band top into the gap. With the Fermi level there, interstitial Bi (3+) costs nothing. By HSE06's edges that is too near the edge to tell whether p-type doping is hindered. This is with chemical potentials, counted from the elements at 0 K, of −0.44 eV for Bi, −0.16 eV for Cu and −0.42 eV for S, in equilibrium with solid Bi₂S₃ from the Materials Project, solid Cu₃S₂ (structure by analogy) and solid CuS from our own calculations. The limit depends on how stable solid Cu₃S₂ and solid CuS really are, for which only a predicted structure was used.", "In that growth, with the Fermi level at the valence-band top, the formation energies, in the order in which the donors would pin it, are −0.23 eV for interstitial Bi (3+), −0.11 eV for Bi on Cu (2+), −0.05 eV for interstitial Cu (+), 0.23 eV for the S₂ vacancy (2+), 0.65 eV for Bi on S (3+), 0.74 eV for Bi on S (2+, spin 1/2), 1.17 eV for the S vacancy (2+), 1.26 eV for interstitial Bi (2+, spin 1/2), 0.66 eV for Cu on S (+), 0.79 eV for Bi on S (+), 1.92 eV for S on Cu (2+, spin 1/2), 1.25 eV for the S₂ vacancy (+, spin 1/2), 1.29 eV for the S vacancy (+, spin 1/2), 1.32 eV for interstitial Bi (+), 1.35 eV for Bi on Cu (+, spin 1/2), 1.39 eV for S on Bi (+) and 2.69 eV for S on Cu (+). Interstitial Bi (3+) has 5 S at 2.60 to 2.96 Å and 2 Cu at 2.80 to 2.94 Å, and one Cu atom has moved 1.1 Å away from it.", "n-type limit: 0.67 eV, counted from the conduction-band bottom into the gap. With the Fermi level there, the Cu vacancy (−) costs nothing. This is in the same growth. The limit depends on how stable solid Cu₃S₂ and solid CuS really are, for which only a predicted structure was used.", "In that growth, with the Fermi level at the conduction-band bottom, the formation energies, in the order in which the acceptors would pin it, are −0.67 eV for the Cu vacancy (−), −1.03 eV for Cu on Bi (2−), −1.51 eV for the Bi vacancy (3−), −0.48 eV for S on Bi (3−), −0.52 eV for the S vacancy (4−), −0.52 eV for the S₂ vacancy (4−), −0.02 eV for the Bi vacancy (2−, spin 1/2), 0.28 eV for the S₂ vacancy (3−, spin 1/2), 0.19 eV for S on Bi (2−, spin 1/2), 0.42 eV for the S vacancy (2−), 0.83 eV for interstitial Cu (3−), 0.91 eV for Cu on S (3−), 1.01 eV for Bi on Cu (2−), 0.55 eV for Cu on Bi (−, spin 1/2), 1.17 eV for interstitial S (2−), 1.19 eV for interstitial Cu (2−, spin 1/2), 1.51 eV for Cu on S (2−, spin 1/2), 2.37 eV for interstitial Bi (3−), 1.62 eV for the S₂ vacancy (2−), 1.02 eV for S on Bi (−, spin 1), 1.03 eV for Bi on S (−), 1.06 eV for the S vacancy (−, spin 1/2), 1.17 eV for S on Cu (−), 2.57 eV for interstitial Bi (2−, spin 1/2), 1.34 eV for interstitial Cu (−), 1.45 eV for Cu on S (−), 1.51 eV for the Bi vacancy (−, spin 1), 1.53 eV for Bi on Cu (−, spin 1/2), 2.53 eV for interstitial Bi (−) and 2.61 eV for interstitial S (−, spin 1/2). Where a defect costs more at a greater charge, by these energies it never takes that charge with the Fermi level in the gap. Around the Cu vacancy (−), its 3 nearest S (at first 2.22 Å away) move about 0.1 Å inwards.", "The Bi vacancy (+), the Cu vacancy (+), the S vacancy (4+), the S vacancy (3+), the S₂ vacancy (4+), the S₂ vacancy (3+), interstitial Bi (5+), interstitial Bi (4+), interstitial Cu (3+), interstitial Cu (2+), interstitial S (2+), interstitial S (+), Bi on Cu (4+), Bi on Cu (3+), Bi on S (5+), Bi on S (4+), Cu on Bi (2+), Cu on Bi (+), Cu on S (3+), Cu on S (2+), S on Bi (3+), S on Bi (2+) and S on Cu (3+) are left out, since each doesn't hold that charge here, and takes electrons from the valence band or from distant atoms. The Bi vacancy (5−), the Bi vacancy (4−), the Cu vacancy (3−), the Cu vacancy (2−), the S₂ vacancy (−), interstitial S (4−), interstitial S (3−), Bi on Cu (4−), Bi on Cu (3−), Bi on S (3−), Bi on S (2−), Cu on Bi (4−), Cu on Bi (3−), S on Bi (5−), S on Bi (4−), S on Cu (3−) and S on Cu (2−) are left out, since each doesn't hold that charge here, and gives electrons to the conduction band or to distant atoms. The S vacancy (3−) is left out, since it gave no energy, so a limit may in truth lie deeper in the gap. Whether a defect holds a charge was tested only in PBEsol or r²SCAN, so a state that is left out might be held with the Fermi level between r²SCAN's band edge and HSE06's. The p-type limit lies beyond r²SCAN's own band edge, so such a state could pin the Fermi level sooner. A hole or an electron in a wide orbital that is made of a band's own states is taken to move with that band's edge from r²SCAN to HSE06. The formation energies above include that change, which is 1.24 eV for the S vacancy (2+), 0.62 eV for the S vacancy (+, spin 1/2), 1.24 eV for Bi on S (3+), 0.62 eV for Bi on S (2+, spin 1/2), 1.24 eV for S on Cu (+), 0.62 eV for S on Cu (2+, spin 1/2), 1.24 eV for the Bi vacancy (−, spin 1), 0.62 eV for the Bi vacancy (2−, spin 1/2), −0.02 eV for interstitial Bi (3−), −0.01 eV for interstitial Bi (2−, spin 1/2), 0.62 eV for interstitial S (−, spin 1/2) and 0.62 eV for Cu on Bi (−, spin 1/2).", "The remaining notes are on the crystal's structure and ground state.", "Learned potentials relaxed some other structures of this formula and put them higher, and DFT didn't calculate them, so one may still be lower."]}, "run_times": {"this_property": ["Our DFT code, r²SCAN single point (68 atoms, 10 k-points): 23 s on 16 vCPUs (AMD EPYC).", "Our DFT code, HSE06 single point with band energies (68 atoms, 6 k-points, bands at 3 k-points): 16 min on 32 vCPUs (Intel Xeon).", "Our DFT code, r²SCAN single point with band energies (68 atoms, 16 k-points, bands at 4 k-points): 26 s on 16 vCPUs (AMD EPYC).", "Our DFT code, r²SCAN DFPT Γ-point phonons, permittivity and Born charges with their ground state (68 atoms, 20 k-points, 88-point k-mesh for the density and further k-points of its own for the field's response): 23 min on 32 vCPUs (AMD EPYC).", "pydefect, finite-size charge corrections, 348 runs: 3 to 9 s each on 4 vCPUs, summing to 28 min.", "Its runs, timed or not, include those on the perfect crystal, and any on an element, but not those behind its hull of competing phases."]}}